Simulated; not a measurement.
{"formula": "Bi2TeO6", "space_group": "P2_1/c", "property": "spin–orbit splittings at the band edges", "method": {"name": "r²SCAN with spin–orbit coupling", "program": "dft", "known_error": "In our tests on 11 semiconductors with no atom heavier than tellurium, r²SCAN's split-off energies were typically 5% under the measured ones (in Carrier and Wei, arXiv:cond-mat/0403409), while its gaps are usually too narrow, and its spin splittings have had only one test against measurement (Sakano et al., arXiv:1205.3005)."}, "notes": ["The bands, and so the gap, were made self-consistent with spin–orbit coupling, with no atom moved.", "The crystal has an inversion, which with time reversal keeps every level twofold, so no band's spins are split.", "Coordinates of k are in the reciprocal axes of the conventional cell.", "The remaining notes are on the crystal's structure and ground state.", "With spin–orbit coupling a gap in r²SCAN is usually too narrow, so it needn't be nearer the real one than the gap without."], "caution": "The crystal's structure or ground state is in some doubt; see the notes after the results.", "values": {"r²SCAN_gap_without_the_coupling_eV": 4.07, "r²SCAN_gap_with_the_coupling_eV": 3.67, "valence_top_at": "near k = (0.1, 0, 0.32)", "conduction_bottom_at": "near k = (0.2, 0.36, −0.15)", "valence_spin_splitting_meV": 0, "valence_spin_splitting_coefficient_α_eV_Å": 0, "conduction_spin_splitting_meV": 0, "conduction_spin_splitting_coefficient_α_eV_Å": 0}, "structure": {"cell": {"a": 5.453, "b": 6.813, "c": 9.426, "beta": 123.5}, "sites": [["Bi", "4e", 0.29, 0.1055, 0.7693], ["Te", "2a", 0, 0, 0], ["O", "4e", 0.1355, 0.0912, 0.2248], ["O", "4e", 0.2648, 0.7799, 0.0977], ["O", "4e", 0.3116, 0.1455, 0.0067]], "relaxed_in": "r²SCAN", "starting_structure": "a calculated one from the Open Quantum Materials Database"}, "ground_state": {"method": "r²SCAN", "program": "dft", "energy_above_hull_meV_per_atom": 27, "magnetic_order": "none"}, "notes_on_the_results": {"notes": ["Without the coupling, neither edge is a threefold level that lies clear of the other bands, so no split-off energy is given.", "The remaining notes are on the crystal's structure and ground state.", "The crystal's relaxation moved far from the starting structure.", "The crystal lies 27 meV per atom above another structure of this formula, one from our own calculations in space group P2_1/c too but with its atoms arranged differently.", "Another structure of this formula, one from the Materials Project in space group Cmce, lies 19 meV per atom below the crystal.", "Without spin–orbit coupling, a wide gap in r²SCAN of an oxide of Bi is typically within about 10% of the measured edge of absorption."]}, "run_times": {"this_property": ["r²SCAN+SOC single point with band energies (18 atoms, 36 k-points, with a search for the band edges over many further k-points): 9.6 min on 16 vCPUs (AMD EPYC)."]}}